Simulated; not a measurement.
{"formula": "Ce2Ni4GeSi3", "space_group": "P-4m2", "property": "magnetic ground state among collinear orders", "method": {"name": "r²SCAN", "program": "dft", "known_error": "On compounds of Ce, Yb and the actinides in our tests, it told rightly whether a magnet has a net moment or is an antiferromagnet in 29 of 41, and gave moments to 30 of 43 that have no magnetic order. Its competing phases and elements may have used any of our builds. Put on one zero, their energies agreed within 0.13 meV per atom in nine of ten, but about one magnetic run in fifty ended in another state."}, "notes": ["The moments are spins alone, and a site's is that within a sphere whose radius is about 0.4 of its atom's shortest bond.", "r²SCAN leaves the 4f electron of trivalent Ce at the Fermi level, which can make an insulator a metal. A partly filled 4f shell has several states in r²SCAN, and a calculation can end in one that is up to 0.1 eV per atom above the lowest.", "r²SCAN can give a metal moments that are too large, or that the real one lacks, and can choose the wrong order.", "The moment on Ce is the spin alone, without the orbital moment, which opposes the spin and is usually larger."], "caution": "Some of these results are doubtful; see the notes after them.", "structure": {"cell": {"a": 4.046, "c": 9.47}, "sites": [["Ce", "2g", 0, 0.5, 0.247], ["Ni", "1a", 0, 0, 0], ["Ni", "1b", 0.5, 0.5, 0], ["Ni", "2g", 0, 0.5, 0.6273], ["Ge", "1c", 0.5, 0.5, 0.5], ["Si", "1d", 0, 0, 0.5], ["Si", "2g", 0, 0.5, 0.8745]], "relaxed_in": "r²SCAN", "starting_structure": "a calculated one from the Alexandria database"}, "values": {"magnetic_order": "antiferromagnetic", "kind_of_order_is_decided_in_this_method": true, "net_moment_μB_per_formula_unit": 0.0, "site_moments_μB": {"Ce": [0.57, -0.57]}, "list_of_orders": [{"order": "spins opposed in half of the Ce–Ce pairs at 4.04 Å, half at 5.46 Å and half at 5.58 Å", "energy_meV_per_magnetic_atom": -8.3}, {"order": "the ground state's order (spins opposed in all of the Ce–Ce pairs at 4.04 Å, half at 5.46 Å and half at 5.58 Å)", "energy_meV_per_magnetic_atom": -7.6}, {"order": "spins opposed in none of the Ce–Ce pairs at 4.04 Å, all at 5.46 Å and all at 5.58 Å (0.5 μB on Ce)", "energy_meV_per_magnetic_atom": -6.0}, {"order": "spins opposed in none of the Ce–Ce pairs at 4.04 Å, all at 5.46 Å and none at 5.58 Å (0.4 μB on Ce)", "energy_meV_per_magnetic_atom": -4.3}, {"order": "parallel spins (0.3 μB on Ce)", "energy_meV_per_magnetic_atom": 0}]}, "ground_state": {"method": "r²SCAN", "program": "dft", "energy_above_hull_meV_per_atom": 10}, "notes_on_the_results": {"notes": ["By their coarse meshes of k-points, the list's energies can be several meV off.", "Spins are opposed in all of the Ce–Ce pairs at 4.05 Å and in half at 5.48 Å. The spins form alternating (110) layers, 2.9 Å apart.", "This is the lowest state found from nine collinear starts. The list's distances and energies, per Ce, are from rougher runs with fewer k-points, on the structure relaxed from parallel spins. With the two compared states relaxed and with the full k-points, this state lies 9.1 meV per Ce below parallel spins. The order that is lowest in the list ends 0.1 meV per Ce above this one. The list leaves out further states, from +1.4 up."]}}